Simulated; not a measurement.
{"formula": "YPd6Au2", "space_group": "P4_2/mnm", "property": "Mössbauer parameters", "of": {"nucleus": "197Au"}, "method": {"name": "r²SCAN", "program": "dft", "known_error": "Those of linear gold(I) were 11 to 38% too small, and those of square-planar gold(III) up to 1.9 mm/s off, most of all where the measured one is near zero."}, "notes": ["Spin–orbit coupling is left out, which can move the gradients at and beside Au. In our tests it moved some heavy elements' by next to nothing, and Bi's in Bi₂Se₃ by over half."], "values": {"sites": {"Au": {"isomer_shift_mm_per_s": null, "quadrupole_splitting_mm_per_s": -1.06, "Vzz_1e21_V_per_m2": -9.89, "asymmetry": 0.29, "Vzz_axis": "at right angles to c"}}}, "structure": {"cell": {"a": 8.464, "c": 4.145}, "sites": [["Y", "2a", 0, 0, 0], ["Pd", "4f", 0.3343, 0.3343, 0], ["Pd", "8i", 0.005, 0.3362, 0], ["Au", "4g", 0.3239, 0.6761, 0]], "relaxed_in": "r²SCAN", "starting_structure": "a calculated one from the Alexandria database"}, "ground_state": {"method": "r²SCAN", "program": "dft", "energy_above_hull_meV_per_atom": 0, "magnetic_order": "none"}, "notes_on_the_results": {"notes": ["The parameters are for atoms at rest. Velocities are for the γ ray of 77.3 keV. The splitting has the sign of eQVzz, for the ground level's tabulated quadrupole moment Q of +547 mb (Stone, IAEA, INDC(NDS)-0833, 2021).", "At Au the isomer shift comes out as +2.41 mm/s.", "By Löwdin's projections in the DFT code, Au's d orbitals hold 9.67 electrons, and dxy + dx²−y² − (dxz + dyz)/2 − dz² is −0.02, with z along the axis of Vzz. These counts move charge from anions to cations, so they compare only between sites with like neighbours, and to about 0.03 electron. A positive imbalance makes Vzz more positive, but uneven p orbitals, which aren't counted, often outweigh it.", "The isomer shift is against a source in Pt, from the density at the nucleus by a straight line that is fitted to the measured shifts of 12 sites. It misses those by nearly a fifth of their range, so the shift isn't given as a value."]}, "run_times": {"this_property": ["r²SCAN single point with electric field gradients (18 atoms, 648 k-points): 5.3 min on 4 vCPUs (Intel Xeon).", "r²SCAN single point with electric field gradients on a coarser k-mesh as a check (18 atoms, 300 k-points): 48 s on 4 vCPUs (Intel Xeon).", "r²SCAN single point (18 atoms, 300 k-points): 84 s on 4 vCPUs (Intel Xeon).", "Together these used 30 vCPU-minutes."]}}